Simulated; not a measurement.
{"fragment": "Mo(EtCp)2", "formula": "MoC14H18", "abbreviations": {"EtCp": "ethylcyclopentadienyl, C7H9"}, "face": "Mo(110)", "about": "Part of a network of reactions for the thermal atomic layer deposition of Mo on itself. The slab was cut from the crystal at rev-vdW-DF2's lattice (a = 3.149 Å), and is 6.7 Å thick, with its lowest 50% of atoms held. In rev-vdW-DF2's tests of this slab with Cl, CO and an adatom, a finer k-mesh than the energies' moved an energy of adsorption by up to 0.03 eV (1.5%), a wider cell (where the site was the same) by 0.02 eV (0.8%), and more held layers by 0.02 eV (0.9%), where the percentages are of those energies' mean size. ", "method": "Plane-wave PAW DFT. rev-vdW-DF2 made the structures and vibrations, from starts that learned potentials proposed, and r²SCAN+rVV10, optB88-vdW and RPBE are single points on those structures. optB88-vdW is close kin to rev-vdW-DF2, so their agreement shows little, and RPBE has no dispersion, so it binds large fragments too weakly. A star marks what is adsorbed. Each fragment is alone in its cell on a clean face, where a film that grows is crowded and rough. Energies are electronic, with no zero-point energy unless they say so. The slab is Mo100, with its lowest 50 atoms held, in a cell of 1.75 nm² by 25 Å, with a dipole correction. Its k-mesh is 2×2 shifted for structures and 3×3 for energies, which are extrapolated from a Gaussian smearing of 0.2 eV. Each energy had a search for lower electronic states. rev-vdW-DF2's also tested for a magnet, and the other methods have spin only where it found one. Free molecules and solids were relaxed in rev-vdW-DF2 too, in cells and meshes of their own, and each method has one cutoff for them and the slab. Atoms count as bonded within 1.22 times the sum of their covalent radii plus 0.1 Å, and hollows of different stacking aren't told apart. Wavenumbers are with the slab held still, so by the reduced mass the stretch of a bond to one of its atoms is too low, by up to about half where that atom is much the lighter.", "search": "The learned potential PET-MAD relaxed 112 starts, which were made by docking it at random sites. It then tried 96 changes to the lowest. Another learned potential relaxed 144 more starts. DFT relaxed 5 of the proposed structures. Its state came from none of those searches' starts, but from a second search or a saddle's descent.", "known_errors": ["Against 9 binding energies of H, O and small molecules on Ru, Rh and Ir, derived from measurements, the mean absolute error was 0.33 eV (29% of the mean size) in rev-vdW-DF2, 0.49 (43%) in r²SCAN+rVV10, 0.33 (29%) in optB88-vdW and 0.29 (25%) in RPBE. In rev-vdW-DF2, all of them were too strong. RPBE's error is mostly that of NH₃ and two alkanes, which it binds too weakly or not at all. In rev-vdW-DF2, 7 differences between them of over 0.2 eV (0.61 on average) were 25% off, and 100% had the right sign. So rev-vdW-DF2 missed our pass mark (0.2 eV and 25%, with differences under 50% off and 85% right in sign). Trends between faces are barely tested. No measured case had a halogen, a precursor or a large ligand, or was on Mo or a compound.", "In all 26 whole reactions that were checked against tabulated enthalpies (of metal halides, carbonyls and RuO₄), all four methods put the way from the gaseous precursor to the film too far uphill, by a mean 1.6 to 1.9 eV a molecule (47% to 57% of the mean size). Their spread doesn't show this error, and how it's shared among the steps is unknown.", "A random 75 early fragments were searched again, about three times as hard and from another seed. In rev-vdW-DF2 that found a state over 0.1 eV lower (3% of a mean formation energy) in 6 of them, by at most 0.8 eV. The larger ones among them had had about 50 to 65 starts on PET-MAD, where later ones have 112."], "first_starts_that_became_something_else_on_PET-MAD": {"Mo(cyclo[C(CH2CH3)CCHCHCH])(EtCp)* + H*": 2, "MoH(cyclo[C(CH2CH3)CCHCHCH])(cyclo[C(CH2CH3)CHCCHCH])* + H*": 1, "Mo(cyclo[C(CH2CH3)CCCHCH])(EtCp)* + 2 H*": 1}, "formation_energy_eV": {"reaction": "Mo(solid) + 14 CH4(g) → Mo(EtCp)2* + 19 H2(g)", "rev-vdW-DF2": 10.15, "r²SCAN+rVV10": 11.55, "optB88-vdW": 10.26, "RPBE": 14.97, "range": "4.82 eV, 41% of their mean size (1.40 eV without RPBE)", "signs": "agree"}, "in_rev-vdW-DF2": {"bonded": "Mo to 4 Mo; C to 1 Mo (×4); H to 1 Mo (×2); C to 2 Mo; C to 3 Mo", "bonds_to_the_slab_Å": {"Mo1–Mo(s)": [2.58, 2.59, 2.73, 3.03], "C16–Mo(s)": [2.53], "H17–Mo(s)": [2.16], "H23–Mo(s)": [2.06], "C25–Mo(s)": [2.52], "C26–Mo(s)": [2.18], "C28–Mo(s)": [2.31, 2.41], "C30–Mo(s)": [2.46, 2.58, 2.58], "C32–Mo(s)": [2.2]}, "own_bonds_Å": {"C2–C6": 1.53, "Mo1–C9": 2.39, "C6–C9": 1.49, "Mo1–C10": 2.39, "C9–C10": 1.42, "Mo1–C12": 2.36, "C10–C12": 1.43, "Mo1–C14": 2.33, "C12–C14": 1.42, "Mo1–C16": 2.3, "C9–C16": 1.45, "C14–C16": 1.45, "C18–C22": 1.52, "C22–H23": 1.15, "C22–C25": 1.5, "Mo1–C26": 2.43, "C25–C26": 1.49, "Mo1–H27": 2.17, "C26–C28": 1.51, "C28–C30": 1.52, "C25–C32": 1.44, "C30–C32": 1.47}, "bader_charge_e": -1.16, "bader_charges_e": {"Mo1": 0.55, "C2": 0.03, "C6": 0.08, "C9": -0.09, "C10": -0.14, "C12": -0.14, "C14": -0.12, "C16": -0.27, "C18": 0.03, "C22": 0.01, "C25": -0.15, "C26": -0.33, "C28": -0.31, "C30": -0.32, "C32": -0.19}, "work_function_eV": {"clean": 4.84, "with_it": 3.77}, "d_band_centre_of_the_bonded_atoms_when_clean_eV": -0.2, "largest_move_of_a_slab_atom_Å": 0.2, "wavenumbers_cm-1": "48 62 71 79 81 90 122 127 141 153 164 184 209 213 225 237 254 281 289 316 349 352 395 426 449 497 538 563 586 592 631 665 692 700 728 752 758 797 802 804 844 847 853 874 907 917 952 959 964 972 979 1015 1022 1028 1039 1042 1045 1082 1148 1155 1167 1181 1186 1192 1198 1231 1273 1290 1316 1343 1346 1357 1357 1367 1371 1424 1430 1432 1436 1451 1490 2374 2620 2690 2722 2894 2910 2918 2935 2959 2975 2993 3001 3010 3016 3093 3109 3125 3137", "poses_and_their_eV_above_it_on_the_structures_mesh": [["Mo to 4 Mo; C to 1 Mo (×4); H to 1 Mo (×2); C to 2 Mo; C to 3 Mo", 0.0], ["Mo to 4 Mo; C to 1 Mo (×4); H to 1 Mo (×2); C to 2 Mo; C to 3 Mo", 0.11], ["Mo to 4 Mo; C to 1 Mo (×4); H to 1 Mo; C to 2 Mo; C to 3 Mo", 0.13], ["Mo to 4 Mo; C to 1 Mo (×3); H to 1 Mo; C to 2 Mo (×3)", 0.14], ["Mo to 4 Mo; C to 1 Mo (×5); H to 1 Mo; C to 2 Mo", 0.44]], "structure_Å": "Mo1 0.00 0.00 2.03; C2 -4.41 -0.18 4.01; H3 -4.68 0.77 3.51; H4 -5.29 -0.84 3.96; H5 -4.20 0.05 5.07; C6 -3.20 -0.83 3.33; H7 -2.97 -1.80 3.79; H8 -3.48 -1.07 2.28; C9 -1.99 0.04 3.36; C10 -0.89 -0.09 4.25; H11 -0.73 -0.94 4.91; C12 -0.05 1.06 4.14; H13 0.87 1.24 4.70; C14 -0.61 1.93 3.18; H15 -0.26 2.92 2.91; C16 -1.80 1.29 2.65; H17 -2.63 1.84 2.12; C18 0.40 -5.10 3.44; H19 0.85 -5.83 2.74; H20 -0.58 -5.49 3.74; H21 1.05 -5.05 4.33; C22 0.26 -3.72 2.81; H23 -0.62 -3.78 2.07; H24 -0.17 -3.00 3.52; C25 1.53 -3.13 2.27; C26 1.76 -1.65 2.29; H27 1.40 -1.15 3.23; C28 3.23 -1.44 2.01; H29 3.72 -0.65 2.59; C30 3.86 -2.83 1.94; H31 4.85 -3.00 2.40; C32 2.80 -3.80 2.27; H33 3.00 -4.75 2.75; Mo(s) 1.70 -1.09 0.19; Mo(s) 0.81 1.47 0.06; Mo(s) -1.11 -1.20 0.03; Mo(s) -1.92 1.38 0.13; Mo(s) -0.15 -3.71 0.07; Mo(s) 2.59 -3.81 0.08; Mo(s) 4.39 -1.18 0.03; Mo(s) 5.33 -3.73 0.03"}, "notes_on_the_results": {"doubts": ["It has a ring that lies on the slab, and holds its Mo by only one carbon, so it's well on the way to splitting."]}, "run_times": ["a search for a fragment's poses with the learned potential PET-MAD (133 atoms): 3,957 s on 16 vCPUs (Intel Xeon).", "relaxations with a learned potential, and not DFT (133 atoms): 63 s on one shared H100.", "rev-vdW-DF2 relaxation of a slab, 6 runs (100 to 133 atoms): 112 to 933 s each on 16 vCPUs (AMD EPYC).", "rev-vdW-DF2 single point on a slab, with a search for lower electronic states, 2 runs (100 atoms): 64 to 610 s each on 16 vCPUs (AMD EPYC).", "r²SCAN+rVV10 single point on a slab, with a search for lower electronic states, 2 runs (100 to 133 atoms): 253 to 299 s each on 16 vCPUs (AMD EPYC).", "optB88-vdW single point on a slab, with a search for lower electronic states, 2 runs (100 to 133 atoms): 78 to 144 s each on 16 vCPUs (AMD EPYC).", "RPBE single point on a slab, with a search for lower electronic states, 2 runs (100 to 133 atoms): 63 to 98 s each on 16 vCPUs (AMD EPYC).", "a run of the DFT code that needed more memory (133 atoms): 1,847 s on 16 vCPUs (Intel Xeon).", "rev-vdW-DF2 single point on a slab, with a search for lower electronic states (133 atoms): 837 s on 32 vCPUs (Intel Xeon).", "rev-vdW-DF2 force constants of an adsorbate by finite differences in the DFT code, 6 runs (133 atoms): 987 to 2,021 s each on 16 vCPUs (AMD EPYC, Intel Xeon)."]}